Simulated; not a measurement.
{"formula": "Y4CSe3", "space_group": "I4/mmm", "property": "Bader charges", "method": {"name": "r²SCAN, with Bader's analysis of the density", "program": "our DFT code", "known_error": "In our tests on over 100 crystals, our DFT code's and VASP's mean charges of an element differed by 0.01 e in the median, and by about 0.3 e at most, in perchlorates, where our DFT code's match a calculation with all the electrons."}, "notes": ["Sites are numbered by element in the order of the structure's list, and are given only where an element's atoms differ by 0.05 e or more.", "A Bader charge is not an oxidation state: in a salt it's usually smaller, and in an alloy it also counts how the atoms share the space.", "Our own script averages the atoms' charges, and gives any maximum of the density on a bond between two like atoms of a non-metal or metalloid to those atoms.", "Electrons between the atoms, as in an electride, count as an atom's unless the density has a maximum there."], "caution": "The crystal's structure or ground state is in some doubt; see the notes after the results.", "values": {"mean_charges_e": {"Y": 1.75, "C": -2.31, "Se": -1.57}, "charges_of_unlike_sites_e": {"Y1": 1.78, "Y2": 1.73, "Se1": -1.53, "Se2": -1.59}, "mean_basin_volumes_Å3": {"Y": 15.7, "C": 24.4, "Se": 30.7}}, "structure": {"cell": {"a": 5.627, "c": 11.32}, "sites": [["Y", "4c", 0, 0.5, 0], ["Y", "4e", 0, 0, 0.2124], ["C", "2a", 0, 0, 0], ["Se", "2b", 0, 0, 0.5], ["Se", "4d", 0, 0.5, 0.25]], "relaxed_in": "r²SCAN", "starting_structure": "a calculated one, made by putting other elements into a structure from the Materials Project or the Crystallography Open Database and relaxing it with the learned potential PET-OMat"}, "ground_state": {"method": "r²SCAN", "program": "our DFT code", "energy_above_hull_meV_per_atom": 101, "magnetic_order": "none"}, "notes_on_the_results": {"notes": ["The remaining notes are on the crystal's structure and ground state.", "Another structure of this formula, one from Alexandria in space group Cmmm, lies 89 meV per atom below the crystal."]}, "run_times": {"this_property": ["Our DFT code, r²SCAN single point with Bader charges (8 atoms, 600 k-points): 19 s on 4 vCPUs (AMD EPYC)."]}}